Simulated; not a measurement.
{"formula": "BaCaMg", "space_group": "P4/nmm", "property": "optical response and colour of a metal", "method": {"name": "r²SCAN", "program": "dft", "known_error": "In our tests on 21 metals, its reflectance near 633 nm missed the measured one by 4 percentage points in the median, but by 19 to 28 in copper, TiN and AuAl₂, and in an earlier test by 38 in VN."}, "notes": ["The spectrum is that of independent particles, without local fields or spin–orbit coupling. The free electrons' damping isn't calculated, but taken as 0.1 eV. The transitions between bands are smeared by 0.1 eV, and their lifetimes, which would smooth peaks and dips, are left out.", "A reflectance is a flat surface's at normal incidence, and the colour is that of its mirror reflection in daylight. They and ε are means over polarisations. The film is free-standing and has that mean ε, and the sunlight is AM1.5G. The sphere is far smaller than the wavelength, and a value for a range is a mean over photon energy.", "These are the figures of the magnetic order that is given, and can change much with that order. The plasma energy and colour can be far off if the moments are false.", "The lowest plasmon is taken as the first energy at which ε₁ rises through zero with an ε₂ under 2, or under 5 if that zero is sharp. The strongest peak of energy loss can lie far higher. Over 8 eV ε₁ often grazes zero, so the plasmon can be many eV wide, and another zero could have counted. Its energy hasn't been tested against measurement."], "caution": "The crystal's structure or ground state is in some doubt; see the notes after the results.", "values": {"unscreened_plasma_energy_of_free_electrons_eV": 2.73, "least_unscreened_plasma_energy_over_polarisations_eV": 1.82, "polarisation_of_plasmon_and_onset": "across c", "lowest_plasmon_eV": 8.04, "interband_onset_eV": null, "reflectance_percent": {"450 nm": 48, "550 nm": 72, "633 nm": 70, "650 nm": 69}, "permittivity_at_633_nm": {"ε1": -9.0, "ε2": 7.3}, "interband_ε2": {"0.5 eV": 62, "0.75 eV": 45, "1 eV": 26, "1.25 eV": 18, "1.5 eV": 12, "2 eV": 6.7, "3 eV": 2.6, "5 eV": 2.3}, "plasmonic_quality_−ε1/ε2_at_633_nm": 1.2, "colour_CIELAB": {"L*": 88, "a*": -8, "b*": 16, "C*": 18}, "sunlight_absorbed_by_an_opaque_piece_percent": 33, "daylight_through_a_10_nm_film_percent": 58, "width_of_hyperbolic_range_eV": 0.0, "absorption_of_a_small_sphere_in_water_um2_per_um3": {"400 to 700 nm": 63, "700 to 1350 nm": 7.3}, "mean_interband_ε2_from_800_to_2500_nm": 30}, "structure": {"origin_choice": 2, "cell": {"a": 5.343, "c": 9.544}, "sites": [["Ba", "2c", 0.25, 0.25, 0.3515], ["Ca", "2a", 0.75, 0.25, 0], ["Mg", "2c", 0.25, 0.25, 0.7634]], "relaxed_in": "r²SCAN", "starting_structure": "a calculated one from the Alexandria database"}, "ground_state": {"method": "r²SCAN", "program": "dft", "energy_above_hull_meV_per_atom": 67, "magnetic_order": "ferromagnetic", "kind_of_order_is_decided_in_this_method": false}, "notes_on_the_results": {"notes": ["The free electrons' plasma energy is 2.73 eV (3.1 across c and 1.8 along c). The plasmon is given for light polarised across c, where the crystal conducts best. With the transitions between bands, the lowest plasmon lies at 8.04 eV, where that polarisation's ε₁ rises through zero and ε₂, with the free electrons' part, is 0.33.", "Up to 8 eV, the mean ε₂ of the transitions between bands has a local peak of 3.3 at 3.5 eV. For light polarised across c, the ε₂ of the transitions between bands is already over 1 at 0.3 eV, the lowest energy that is looked at, so no onset is given. A clear window, in which it stays under 1 just above the plasmon, is looked for only where the plasmon lies under 5 eV.", "At 633 nm, depending on the polarisation, it reflects 71% across c and 68% along c, a contrast of 3 points.", "Between 0.5 and 5 eV, a small sphere of it in water absorbs with its most prominent peak at 2.66 eV, where its cross-section for each volume is 117 μm² per μm³ and ε is −4.1 + 1.4i for the polarisation that absorbs most. The sphere's plasmon needs ε₁ near −3.5 and a small ε₂.", "From 0.3 eV, the lowest energy that is looked at, to 0.71 eV, ε₁ is negative for one polarisation and positive for another. But to count as hyperbolic it has to be larger in size than ε₂ in both, and no such range is 0.05 eV wide. Within that stretch it comes nearest at 0.30 eV, where ε is −64 + 123i across c and 30 + 109i along c.", "The remaining notes are on the crystal's structure and ground state.", "Another structure of this formula, one from Alexandria in space group I4mm, lies 26 meV per atom below the crystal.", "The magnetic order is undecided, since a rougher run with opposed spins, which are slight within the atomic spheres, ended near or below parallel spins and wasn't followed up. DFT often gives a metal weak moments that the real one lacks, so this one's may not be real."]}, "run_times": {"this_property": ["r²SCAN single point with independent-particle optics (6 atoms, 384 k-points, 192-point k-mesh for the optics, 123 bands, k·p interpolation between the k-points, spin-polarised): 2.1 min on 4 vCPUs (Intel Xeon)."]}}